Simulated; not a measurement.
{"formula": "Co3Al", "space_group": "Fm-3m", "property": "magnetic ground state among collinear orders", "method": {"name": "r²SCAN", "program": "dft", "known_error": "On metals of V to Ni other than oxides and halides in our tests, it told rightly whether a magnet has a net moment or is an antiferromagnet in 82 of 96, made strong magnets' net moments 14% too large on average, and gave moments to 13 of 22 that have no magnetic order. Its competing phases and elements may have used any of our builds. Put on one zero, their energies agreed within 0.13 meV per atom in nine of ten, but about one magnetic run in fifty ended in another state."}, "notes": ["The moments are spins alone, and a site's is that within a sphere whose radius is about 0.4 of its atom's shortest bond.", "A label such as Co1 counts that element's sites, in the structure's order.", "Moments that are too large can reverse the polarisation's sign, as they do in iron.", "r²SCAN puts the magnetic metals Cr, Fe and Co too low in energy beside many of their compounds, so one that has been made can seem unstable, most of all where that element is among its competing phases.", "In our tests r²SCAN made most magnetic metals' net moments too large, a few by over half. A weak moment can be several times too large, and even a large one may not be real."], "caution": "Some of these results are doubtful; see the notes after them.", "structure": {"cell": {"a": 5.656}, "sites": [["Co", "4a", 0, 0, 0], ["Co", "8c", 0.25, 0.25, 0.25], ["Al", "4b", 0.5, 0.5, 0.5]], "relaxed_in": "r²SCAN", "starting_structure": "a calculated one from the Open Quantum Materials Database"}, "values": {"magnetic_order": "ferromagnetic", "kind_of_order_is_decided_in_this_method": true, "net_moment_μB_per_formula_unit": 4.87, "magnetisation_T": 1.25, "site_moments_μB": {"Co1": 2.1, "Co2": 1.58, "Al": -0.05}, "spin_polarisation_at_fermi_level_percent": -56, "list_of_orders": [{"order": "parallel spins", "energy_meV_per_magnetic_atom": 0}, {"order": "spins opposed in 1/4 of the Co1–Co2 pairs at 2.45 Å and half of the Co2–Co2 pairs at 2.83 Å", "energy_meV_per_magnetic_atom": 106}, {"order": "spins opposed in 1/4 of the Co1–Co2 pairs at 2.45 Å and 1/3 of the Co2–Co2 pairs at 2.83 Å", "energy_meV_per_magnetic_atom": 108}]}, "ground_state": {"method": "r²SCAN", "program": "dft", "energy_above_hull_meV_per_atom": 43}, "notes_on_the_results": {"notes": ["By their coarse meshes of k-points, the list's energies can be several meV off.", "The polarisation is averaged over about 0.1 eV, and is negative since it favours the minority spin.", "The crystal's relaxation began in space group I4/mmm with 4 atoms in the primitive cell, and ended within 0.03 Å of the higher symmetry of space group Fm-3m.", "Learned potentials relaxed some other structures of this formula and put them higher, and DFT didn't calculate them, so one may still be lower.", "This is the lowest state found from nine collinear starts. The list's distances and energies, per Co, are from rougher runs with fewer k-points, on the structure relaxed from parallel spins. With the two compared states relaxed and with the full k-points, the best other state lies 95 meV per Co higher. The list leaves out further states, from +183 up."]}}